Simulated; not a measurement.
{"formula": "KVBrCl4", "space_group": "C2/m", "property": "band gap", "method": {"name": "HSE06, without phonons or spin–orbit coupling", "program": "dft", "known_error": "In our tests on 44 magnetic insulators of 3d metals, HSE06 missed the measured gap, mostly an edge of absorption, by 0.7 eV on average, and was usually too wide."}, "notes": ["The least direct gap is taken within one spin.", "HSE06's band edges were sought on its k-mesh, at points where the ground state's bands lie at or near their edges, and where its own levels pointed to a narrower gap. So a place that symmetry doesn't fix is usually taken from those bands, and is only rough.", "HSE06 can hold up moments and open a false gap in a compound that is really a metal, as many with one d electron or a mixed valence are.", "Coordinates of k are in the reciprocal axes of the conventional cell.", "The remaining notes are on the crystal's structure and ground state.", "r²SCAN+U+rVV10 can choose the wrong magnetic order, or give one to a crystal that really has none.", "A U can give moments to a compound with one d electron that really has none, as it does the metal SrVO₃, and VO₂, whose ions really pair."], "caution": "The crystal's structure or ground state is in some doubt; see the notes after the results.", "structure": {"cell": {"a": 12.837, "b": 7.088, "c": 9.495, "beta": 115.11}, "sites": [["K", "4i", 0.1363, 0, 0.3103], ["V", "4i", 0.2242, 0, 0.8073], ["Br", "4i", 0.3491, 0, 0.6602], ["Cl", "4i", 0.1133, 0, 0.9474], ["Cl", "4i", 0.3775, 0, 0.0186], ["Cl", "8j", 0.1345, 0.252, 0.6762]], "relaxed_in": "r²SCAN+U+rVV10 (U = 1 eV on V)", "starting_structure": "a calculated one from the Alexandria database"}, "values": {"band_gap_eV": 2.34, "gap_type": "indirect, but nearly direct", "valence_top_at": "near k = (0.67, 0, −0.17)", "conduction_bottom_at": "zone-boundary point k = (1, 0, −0.5)", "least_direct_gap_eV": 2.35, "least_direct_gap_at": "near k = (0.78, 0, −0.33)", "sizes_of_the_largest_moments_within_atomic_spheres_μB": {"V": 0.92}}, "ground_state": {"method": "r²SCAN+U+rVV10", "program": "dft", "energy_above_hull_meV_per_atom": 85, "band_gap_eV": 1.06, "magnetic_order": "ferromagnetic", "kind_of_order_is_decided_in_this_method": false}, "notes_on_the_results": {"notes": ["At their nearest, the two edges' k-points lie 0.23 Å⁻¹ apart.", "Both edges belong to the majority spin.", "The remaining notes are on the crystal's structure and ground state.", "The crystal's relaxation moved far from the starting structure.", "The magnetic order is undecided, since the lowest states are too close to rank with confidence.", "The gap depends on the order: in r²SCAN+U+rVV10 and on the same k-points, another state, with opposed spins and no net moment, has a gap that is 0.08 eV wider."]}, "run_times": {"this_property": ["HSE06 single point with band energies (14 atoms, 18 k-points, bands at 6 k-points, spin-polarised): 38 s on 16 vCPUs (Intel Xeon)."]}}